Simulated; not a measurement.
{"formula": "Er2Cu2O5", "space_group": "Pna2_1", "property": "surface energy and band edges", "of": {"face": "(1 0 1)", "terminations": ["2 O (out of 3 O), with Cu at 0.46 Å, Cu at 0.64 Å, 2 O at 1.15 Å, Er at 1.33 Å, O at 1.61 Å, Er2O at 1.99 Å, O at 2.35 Å, Er at 2.65 Å, 2 O at 2.82 Å, Cu at 3.33 Å, Cu at 3.52 Å, 3 O at 4.01 Å and Cu at 4.51 Å beneath it as cut", "O (out of 3 O), with Cu at 0.42 Å beneath it as cut"]}, "method": {"name": "r²SCAN on a slab", "program": "our DFT code"}, "notes": ["The cut shares one plane's atoms unevenly between the two sides, and a face that ends in a whole plane can have very different values.", "The cut breaks 8.9 Cu–O (1.92 to 1.97 Å) and 5.3 Er–O (2.19 to 2.25 Å) bonds per nm², for the two new faces together.", "The slab's two sides differ, so its energy and stress are their means, and any pair of numbers is in the order of the terminations.", "The slab is bare and stoichiometric. A learned potential (PET-OMat) chose its cut and starting positions, from which r²SCAN relaxed it, with its middle held.", "The remaining notes are on the crystal's structure and ground state.", "Er is calculated as trivalent, with its 4f electrons held in the core, so their moment and levels are left out. Its PAW file is pslibrary's, regenerated with an added f projector that was set by agreement with VASP.", "r²SCAN can choose the wrong magnetic order, or give one to a crystal that really has none."], "caution": "Some of these results are doubtful; see the notes after them.", "structure": {"cell": {"a": 10.733, "b": 3.448, "c": 12.366}, "sites": [["Er", "4a", 0.0428, 0.2192, 0], ["Er", "4a", 0.2075, 0.2184, 0.3287], ["Cu", "4a", 0.0113, 0.3426, 0.7169], ["Cu", "4a", 0.2381, 0.153, 0.6125], ["O", "4a", 0.0718, 0.2792, 0.5664], ["O", "4a", 0.0759, 0.7247, 0.3561], ["O", "4a", 0.1248, 0.3335, 0.1644], ["O", "4a", 0.1744, 0.7212, 0.9734], ["O", "4a", 0.1774, 0.215, 0.7635]], "relaxed_in": "r²SCAN", "starting_structure": "a measured one from the Crystallography Open Database", "slab": {"atoms": 108, "thickness_A": 24.3, "surface_cell": {"a": 3.45, "b": 16.37, "gamma": 90.0}}}, "values": {"mean_surface_energy_J_per_m2": null, "ionisation_energy_eV": null, "electron_affinity_eV": null}, "ground_state": {"method": "r²SCAN", "program": "our DFT code", "energy_above_hull_meV_per_atom": 30, "magnetic_order_without_4f_moments": "antiferromagnetic"}, "notes_on_the_results": {"notes": ["The slab, or the cell that it's set against, may not have kept the crystal's state of spins and orbitals, since the slab has under a quarter of that cell's gap. So its figures are unreliable, and none is given as a value.", "The remaining notes are on the crystal's structure and ground state.", "Without a U, the gap in r²SCAN of a compound with moments on an open d shell can be several times too narrow."], "on_the_method": {"known_error": "None applies, since it gives no value."}}, "run_times": {"this_property": ["The learned potential PET-OMat, first guess at the structure, which DFT may not use (36 atoms): 9 s on 4 vCPUs (AMD EPYC).", "The learned potential PET-OMat, screening and relaxations of candidate slabs, 4 runs: from 2.1 min (at most 96 atoms, 1 face) to 7.1 min (at most 200 atoms, 8 faces) on 16 vCPUs (AMD EPYC), summing to 14 min.", "Our DFT code, r²SCAN single point, 18 runs (spin-polarised): from 32 s (36 atoms, 36 k-points) to 33 min (72 atoms, 64 k-points, cell with vacuum) on 16 vCPUs (Intel Xeon), summing to 2.1 h.", "Our DFT code, r²SCAN single point, 4 runs (108 atoms, 64 k-points, spin-polarised, cell with vacuum): 14 to 26 min each on 32 vCPUs (Intel Xeon), summing to 76 min.", "Our DFT code, r²SCAN relaxation in a fixed cell, 8 runs (spin-polarised, cell with vacuum): from 1.8 min (36 atoms, 10 k-points, 6 steps) to 12 min (144 atoms, 12 k-points, 5 steps) on 16 vCPUs (Intel Xeon), summing to 42 min.", "Our DFT code, r²SCAN relaxation in a fixed cell, 2 runs (108 atoms, 33 k-points, spin-polarised, cell with vacuum): 24 min (14 steps) and 50 min (13 steps) on 32 vCPUs (Intel Xeon).", "Our DFT code, r²SCAN single point with band energies, 3 runs (spin-polarised): from 50 s (36 atoms, 24 k-points, bands at 1 k-point) to 23 min (144 atoms, 15 k-points, bands at 14 k-points, cell with vacuum) on 16 vCPUs (Intel Xeon), summing to 34 min.", "Our DFT code, r²SCAN single point with band energies, 2 runs (108 atoms, 64 k-points, bands at 29 k-points, spin-polarised, cell with vacuum): 24 to 29 min each on 32 vCPUs (Intel Xeon).", "Our DFT code, HSE06 single point with band energies (36 atoms, 24 k-points, bands at 7 k-points, spin-polarised): 17 min on 32 vCPUs (Intel Xeon).", "Our DFT code, HSE06 single point (72 atoms, 6 k-points, spin-polarised, cell with vacuum): 2.0 h on 32 vCPUs (Intel Xeon).", "Our DFT code, HSE06 single point (36 atoms, 10 k-points, spin-polarised, cell with vacuum): 57 min on 16 vCPUs (Intel Xeon).", "Our DFT code, HSE06 single point, with its SCF unconverged (72 atoms, 12 k-points, spin-polarised, cell with vacuum): 53 min on 32 vCPUs (Intel Xeon).", "Our DFT code, HSE06 single point, unfinished, 2 runs (72 atoms, 12 k-points, spin-polarised, cell with vacuum): 5.0 to 7.5 h each on 32 vCPUs (Intel Xeon).", "Together these used 684 vCPU-hours.", "These runs were for 4 cuts of its faces together."]}}